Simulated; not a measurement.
{"formula": "CsFePO4·6H2O", "space_group": "Imm2", "property": "band gap and magnetic moments under pressure", "method": {"name": "r²SCAN+U (U = 2.5 eV on Fe), from cells of slightly less and more volume with the shape and atoms relaxed, at 0 K", "program": "dft", "known_error": "In our tests of r²SCAN on nine mostly stiff crystals without moments, the gap's dE/d ln V was on average 1.0 eV from the measured one and its dE/dP 7 meV per GPa, though a soft crystal's error per GPa can be many times that, and those tests say nothing of a magnet's slopes."}, "notes": ["The remaining notes are on the crystal's structure and ground state.", "In our tests on oxides, the gap in r²SCAN with a U missed measured ones by 0.5 eV on average, and was about as often too wide as too narrow.", "r²SCAN+U can choose the wrong magnetic order, or give one to a crystal that really has none.", "With a U, an order of the d orbitals can distort a crystal far more than it really does."], "caution": "Some of these results are doubtful; see the notes after them.", "structure": {"cell": {"a": 6.942, "b": 7.243, "c": 10.116}, "sites": [["Cs", "2a", 0, 0, 0], ["Fe", "2b", 0, 0.5, 0.2661], ["H", "4c", 0.3834, 0, 0.4954], ["H", "4d", 0, 0.3842, 0.5258], ["H", "8e", 0.1732, 0.1992, 0.6993], ["H", "8e", 0.215, 0.1833, 0.3159], ["P", "2a", 0, 0, 0.4976], ["O", "2b", 0, 0.5, 0.0518], ["O", "2b", 0, 0.5, 0.4739], ["O", "4c", 0.1814, 0, 0.4088], ["O", "4d", 0, 0.174, 0.5862], ["O", "8e", 0.2268, 0.3032, 0.269]], "relaxed_in": "r²SCAN+U (U = 2.5 eV on Fe)", "starting_structure": "a calculated one from the Materials Project"}, "values": {"gap_slope_with_pressure_meV_per_GPa": null, "gap_slope_with_log_volume_eV": null, "least_direct_gap_slope_with_log_volume_eV": null, "log_moment_slope_with_log_volume": 0.0, "hydrostatic_bulk_modulus_GPa": 42.9}, "ground_state": {"method": "r²SCAN+U", "program": "dft", "energy_above_hull_meV_per_atom": 0, "band_gap_eV": 3.14, "magnetic_order": "ferromagnetic", "kind_of_order_is_decided_in_this_method": false}, "notes_on_the_results": {"notes": ["With 2% less and more volume (steps of 0.02 in ln V), and the shape and atoms relaxed, in the same magnetic order, the pressure changes by +0.84 and −0.87 GPa, which is a bulk modulus of 42.9 GPa. Each 1% of volume changes a by 0.54%, b by −0.16% and c by 0.62%.", "The r²SCAN+U gap changes by +8 meV when squeezed and by +3 meV when stretched. Those make no single slope. The squeezed side alone gives a dE/d ln V of −0.40 eV and the stretched side 0.15, and neither counts as a result.", "The least direct gap changes by +2 meV when squeezed and by +6 meV when stretched. Those make no single slope. The squeezed side alone gives a dE/d ln V of −0.12 eV and the stretched side 0.32, and neither counts as a result.", "The integral of the spin density's size, which is 0.16 μB per atom, changes by 0.00% when squeezed and by −0.01% when stretched, so d ln m/d ln V is 0.00. The net moment doesn't change.", "Its elastic constants didn't settle whether the structure is mechanically stable, and these results are for it with its symmetry kept.", "The remaining notes are on the crystal's structure and ground state.", "The crystal's relaxation began in space group F-43m with 25 atoms in the primitive cell, and didn't keep that symmetry.", "The lowest calculated mixture of competing phases rests on the fitted energy of Fe, with which that metal's compounds are usually off by 0.1 eV for each of its atoms, and seldom by over 0.3. Alloys and other metal-rich compounds of Fe are left out in r²SCAN+U, and one of them might lower the mixture.", "The magnetic order is undecided, since the lowest states are too close to rank with confidence."]}, "run_times": {"this_property": ["r²SCAN+U relaxation in a fixed cell, 8 runs (25 atoms, 144 k-points, spin-polarised): from 25 s (1 step) to 50 s (6 steps) on 16 vCPUs (AMD EPYC), summing to 5.2 min.", "r²SCAN+U single point with band energies, 3 runs (25 atoms, 144 k-points, bands at 38 k-points, spin-polarised): 24 to 28 s each on 16 vCPUs (AMD EPYC), summing to 79 s.", "Together these used 1.7 vCPU-hours."]}}